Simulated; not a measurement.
{"formula": "Sc4MgRhIr2", "space_group": "R-3m", "property": "Bader charges", "method": {"name": "r²SCAN, with Bader's analysis of the density", "program": "our DFT code", "known_error": "In our tests on over 100 crystals, our DFT code's and VASP's mean charges of an element differed by 0.01 e in the median, and by about 0.3 e at most, in perchlorates, where our DFT code's match a calculation with all the electrons."}, "notes": ["Sites are numbered by element in the order of the structure's list, and are given only where an element's atoms differ by 0.05 e or more.", "A Bader charge is not an oxidation state: in a salt it's usually smaller, and in an alloy it also counts how the atoms share the space.", "Our own script averages the atoms' charges, and gives any maximum of the density on a bond between two like atoms of a non-metal or metalloid to those atoms.", "Electrons between the atoms, as in an electride, count as an atom's unless the density has a maximum there.", "The values leave out spin–orbit coupling."], "structure": {"cell": {"a": 4.61, "c": 22.766}, "sites": [["Sc", "6c", 0, 0, 0.129], ["Sc", "6c", 0, 0, 0.38], ["Mg", "3a", 0, 0, 0], ["Rh", "3b", 0, 0, 0.5], ["Ir", "6c", 0, 0, 0.2521]], "relaxed_in": "r²SCAN", "starting_structure": "a calculated one from the Alexandria database"}, "values": {"mean_charges_e": {"Sc": 1.53, "Mg": 1.41, "Rh": -1.47, "Ir": -3.03}, "charges_of_unlike_sites_e": {"Sc1": 1.57, "Sc2": 1.49}, "mean_basin_volumes_Å3": {"Sc": 10.6, "Mg": 6.7, "Rh": 22.7, "Ir": 33.9}}, "ground_state": {"method": "r²SCAN", "program": "our DFT code", "energy_above_hull_meV_per_atom": 0, "magnetic_order": "none"}, "run_times": {"this_property": ["Our DFT code, r²SCAN single point with Bader charges (8 atoms, 784 k-points): 16 s on 4 vCPUs (AMD EPYC)."]}}